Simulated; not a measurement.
{"formula": "AgGaS2", "space_group": "I-42d", "property": "sound speeds, the Debye temperature, and rough estimates of the thermal conductivity", "method": {"name": "Christoffel's equation for sound, starting from the crystal as relaxed in optB88-vdW", "program": "VASP 6.6.1", "run_in": "optB88-vdW", "by_quantity": ["Debye temperature, longitudinal speed of sound, transverse speed of sound: optB88-vdW, from the elastic constants"], "in_general": "The elastic constants, from strained cells in the ground state's own method, give the speeds and the Debye temperature. Cahill's model gives the conductivity of a glass, and Slack's formula a rough one for the crystal, with no scattering calculated and the anharmonicity guessed from Poisson's ratio. In our test on 51 measured crystals, with r²SCAN's elastic constants, Slack's was typically off by a factor of 2.6, either way. The ground state's own program gives the stresses. Our own scripts fit the elastic constants to them, and apply the published formulas."}, "structure": {"cell": {"a": 5.789, "c": 10.51}, "sites": [["Ag", "4a", 0, 0, 0], ["Ga", "4b", 0, 0, 0.5], ["S", "8d", 0.2862, 0.25, 0.125]], "relaxed_in": "optB88-vdW", "starting_structure": "a measured one from the Crystallography Open Database"}, "values": {"longitudinal_sound_speed_of_a_polycrystal_in_km/s": 4.37, "shear_sound_speed_of_a_polycrystal_in_km/s": 1.99, "Debye_mean_of_the_sound_speeds_in_km/s": 2.22, "highest_sound_speed_in_any_direction_in_km/s": 4.69, "lowest_sound_speed_in_any_direction_in_km/s": 1.58, "acoustic_impedance_of_a_polycrystal_in_MRayl": 19.9, "Debye_temperature_from_the_elastic_constants_in_K": 236, "least_lattice_thermal_conductivity_at_300_K_by_Cahill's_model_in_W/(m_K)": 0.56, "lattice_thermal_conductivity_at_300_K_by_Slack's_formula_in_W/(m_K)": 1.0}, "notes_on_the_results": {"notes": ["Sound, from the elastic constants by VASP's optB88-vdW: in a polycrystal 4.37 km/s lengthwise and 1.99 in shear, from a bulk modulus of 63.0 GPa, a shear modulus of 18.0 GPa and a density of 4.56 g/cm³. Its acoustic impedance is 19.9 MRayl.", "The three waves' speeds in km/s are 4.26, 2.59 and 2.13 along a; 3.99, 2.13 and 2.13 along c. Over all directions they range from 1.58 to 4.69.", "Debye temperature: 236 K, from a mean speed of 2.22 km/s, which is over the single crystal's directions and weights the slowest waves most.", "Cahill's model gives 0.56 W/(m K) at 300 K for the conductivity that its lattice would have as a glass, which is roughly the least that it could have.", "Slack's formula gives 1 W/(m K) at 300 K, for 8 atoms in the primitive cell and a Grüneisen parameter of 2.30, which is only guessed from Poisson's ratio, 0.37. No scattering of phonons was calculated."]}, "run_times": {"this_calculation": ["The learned potential PET-OMat, finite-difference Hessian to precondition DFT's relaxation, 5 runs (8 atoms): 9 s each on 4 vCPUs (AMD EPYC), summing to 45 s.", "VASP, optB88-vdW relaxation in a fixed cell for the elastic constants, 5 runs (8 atoms, 288 k-points): from 99 s (2 steps) to 7.0 min (4 steps) on 16 vCPUs (AMD EPYC), summing to 25 min.", "VASP, optB88-vdW single point for the elastic constants (8 atoms, 288 k-points): 54 s on 16 vCPUs (AMD EPYC).", "Together these used 7.1 vCPU-hours."]}}